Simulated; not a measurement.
{"material": "amorphous Hf₅₉Si₃₀Zr₁₁ oxide", "nominal_atomic_percent": {"Hf": 19.67, "O": 66.67, "Si": 10.0, "Zr": 3.67}, "how_its_cells_were_made": "The learned potential PET-MAD-S 1.6 cooled 6 melts of about 100 atoms (starting temperature 4300 to 4400 K) at 95 to 98 K/ps, with its pressure corrected to DFT's, to 45% of their starting temperature, and then to 300 K in a few ps. VASP, in r²SCAN+rVV10 without spin, then relaxed each glass's atoms and volume at 0 K. Springs kept the hot anions from pairing. So fast a quench leaves more disorder than a real glass has, and the composition may really crystallise or unmix.", "cell": "Number 2 of 6. One cell's values scatter about the glass's.", "atoms_in_the_cell": {"Hf": 20, "O": 68, "Si": 10, "Zr": 4}, "structure": {"method": "A learned potential's quench, last relaxed in r²SCAN+rVV10 by our DFT code.", "cubic_cell_side_angstrom": 10.999, "positions_angstrom": {"Hf": [[3.55, 6.68, 5.95], [5.24, 5.04, 3.48], [9.62, 9.32, 1.91], [7.69, 3.86, 10.21], [4.4, 8.94, 3.29], [9.35, 4.1, 7.37], [1.42, 0.44, 3.1], [6.74, 6.02, 7.17], [3.7, 10.44, 0.53], [8.79, 1.38, 2.02], [7.67, 9.1, 7.45], [8.27, 6.21, 1.58], [8.51, 6.75, 4.55], [5.14, 6.59, 0.62], [10.12, 3.57, 3.95], [4.65, 8.5, 9.0], [1.5, 4.32, 6.2], [9.12, 0.75, 5.07], [0.52, 0.57, 10.73], [8.84, 1.28, 8.5]], "O": [[8.01, 10.41, 1.0], [2.12, 1.45, 9.61], [1.54, 7.62, 0.59], [1.1, 4.15, 4.12], [1.83, 9.96, 10.62], [1.03, 8.81, 6.59], [6.92, 7.93, 0.74], [4.26, 1.56, 8.09], [10.89, 1.45, 4.07], [7.69, 10.71, 8.71], [6.47, 7.74, 8.4], [9.31, 8.14, 7.9], [1.96, 0.25, 7.28], [2.41, 3.83, 1.93], [4.97, 3.19, 4.1], [3.04, 8.05, 4.53], [4.91, 7.19, 2.59], [7.41, 7.7, 5.96], [3.75, 7.95, 7.38], [2.98, 5.26, 7.51], [2.95, 2.98, 5.9], [10.24, 3.05, 1.99], [5.9, 9.99, 10.36], [3.72, 10.4, 9.19], [2.96, 1.41, 3.84], [6.87, 5.47, 0.21], [10.24, 7.44, 5.26], [1.49, 6.34, 5.78], [4.72, 4.9, 1.55], [8.84, 10.71, 3.39], [10.48, 0.5, 9.13], [1.47, 10.31, 4.84], [10.52, 0.44, 1.52], [0.01, 5.22, 7.68], [4.3, 6.42, 9.66], [7.44, 10.73, 5.91], [8.47, 2.33, 3.84], [4.13, 8.42, 0.04], [10.37, 10.87, 6.4], [9.38, 3.13, 9.18], [10.68, 3.48, 5.93], [8.01, 5.16, 8.53], [5.48, 10.0, 1.81], [7.13, 5.69, 3.15], [6.97, 2.24, 9.12], [5.37, 5.94, 5.54], [9.55, 5.36, 3.27], [8.73, 2.13, 6.72], [3.29, 5.36, 4.08], [0.87, 7.88, 9.13], [5.57, 10.15, 7.44], [0.54, 2.74, 10.87], [10.51, 9.38, 10.99], [2.17, 0.98, 1.19], [10.09, 7.18, 1.27], [7.85, 2.38, 0.64], [2.93, 9.92, 2.38], [5.47, 4.77, 8.1], [8.46, 7.94, 2.91], [0.32, 9.23, 2.92], [4.51, 1.31, 10.97], [9.25, 4.68, 0.33], [3.49, 3.97, 9.83], [1.31, 6.35, 2.79], [0.65, 5.14, 0.63], [5.36, 9.58, 4.85], [4.99, 1.08, 5.56], [8.25, 5.16, 5.95]], "Si": [[6.65, 9.56, 0.75], [10.65, 3.86, 0.62], [2.96, 0.69, 8.46], [0.93, 10.42, 6.37], [0.88, 8.65, 10.52], [2.11, 4.88, 3.1], [3.95, 2.18, 4.88], [5.76, 10.71, 5.9], [0.59, 6.58, 1.32], [4.03, 5.04, 8.76]], "Zr": [[1.02, 8.17, 4.49], [2.9, 2.73, 0.24], [10.99, 7.27, 7.46], [5.7, 0.72, 9.17]]}}, "density": {"method": "The volume that VASP's r²SCAN+rVV10 gave after the learned potential's quench.", "known_error": "It was 4% from the measured density (root mean square) in 45 oxide glasses and dense films.", "g_per_cm3": 6.62}, "thermal_conductivity": {"method": "Calculated by the harmonic theory of Allen and Feldman, in r²SCAN+rVV10 without spin, by our plane-wave PAW DFT code. That relaxed the cell's atoms again at its volume, to 0.003 eV/Å, and found its force constants by perturbation theory, at 500 eV and Γ. They were interpolated to 4×4×4 wavevectors, with the long-ranged forces of the Born charges. A mode's diffusivity sums its couplings to the others by the heat flux, and we gave that sum's delta function a Gaussian's standard deviation of 1.2 meV, which is four spacings of the lower half of the modes. The modes have Bose–Einstein statistics, and the structure is frozen at every temperature. Anharmonicity, the long free paths of sound waves, any electrons' heat and a film's interfaces are left out.", "known_error": "It usually reads low, and it failed its check on films. For about 55 bulk oxide glasses at room temperature, it gave a median 0.8 of the measured value, and 0.65 to 1.1 for eight in ten. About a quarter of those were measured as diffusivities, which we multiplied by our own heat capacities. For 19 oxide and nitride films the median was 0.8 too, but that range was 0.5 to 1.6, and it predicted the changes between one laboratory's films no better than assuming none. In–Zn and In–Ga–Zn oxides read 0.45 to 0.75, and no oxide of Hf or Zr could be checked. Other temperatures are nearly unchecked, and the cold values can be much lower still, as Si₃N₄'s was at 100 K.", "at_300_k_w_per_m_k": 0.679, "along_x_y_and_z_at_300_k_w_per_m_k": [0.67, 0.705, 0.663], "by_temperature_w_per_m_k": {"100 K": 0.328, "150 K": 0.457, "200 K": 0.555, "250 K": 0.627, "300 K": 0.679, "400 K": 0.749, "500 K": 0.789, "600 K": 0.814}}, "dielectric_response": {"method": "Perturbation theory in r²SCAN+rVV10 by our DFT code, on a shifted 2×2×2 mesh, with the ions' part from the harmonic modes at Γ. One soft mode can dominate that part in a cell.", "known_error": "These weren't themselves checked against measurements. In 356 oxide cells both constants were a median 2% above those of a method in VASP, whose static constant erred by about 25% against measured oxides. That one was 1.6 to 1.8 times too high for five of nine films with much La or Zr, and only 0.4 to 0.6 of the four highest measured constants, those of Nb₂O₅, SrTa₂O₆, LaLuO₃ and a bismuth borate.", "electronic_dielectric_constant": 3.63, "static_dielectric_constant": 12.5, "mean_born_charges_e": {"Hf": 4.79, "O": -2.23, "Si": 3.64, "Zr": 4.95}}, "run_times": ["r²SCAN+rVV10 relaxation, perturbation theory with a field and Allen–Feldman sums in our DFT code (102 atoms): 796 s on 16 vCPUs (AMD EPYC)."]}